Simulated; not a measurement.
{"formula": "RbAlCrF6", "space_group": "Imma", "property": "effective masses", "method": {"name": "r²SCAN+U without spin–orbit coupling or phonons, as the bare bands' conductivity masses, averaged over each edge's carriers at 300 K", "program": "The DFT code and BoltzTraP2 26.3.1"}, "notes": ["A carrier's mass is the harmonic mean over directions.", "The distance to the next band is the least at one k-point, among the states within 0.1 eV of the edge.", "A density-of-states mass is that of one band with both spins which would hold as many carriers.", "The moments are held in their order, which a real crystal may have lost at 300 K. Another order, even of nearly the same energy, can halve or double a heavy mass.", "Values are capped at 50 mₑ. A heavier mass is only rough, and the interpolation's noise can make it far too light.", "These masses can depend strongly on the U, and with the same U two codes differed by a quarter in one of our tests. Real carriers in such a crystal may hop as small polarons, which are left out.", "The remaining notes are on the crystal's structure and ground state.", "In our tests on five chlorides and bromides, the gap in r²SCAN with a U was up to 1.5 eV too narrow. We have tested no fluoride, whose gap may be several eV too narrow.", "r²SCAN+U can choose the wrong magnetic order, or give one to a crystal that really has none."], "caution": "Some of these results are doubtful; see the notes after them.", "structure": {"cell": {"a": 7.098, "b": 7.209, "c": 10.043}, "sites": [["Rb", "4e", 0, 0.25, 0.6488], ["Al", "4a", 0, 0, 0], ["Cr", "4c", 0.25, 0.25, 0.25], ["F", "4e", 0, 0.25, 0.3357], ["F", "4e", 0, 0.25, 0.9869], ["F", "16j", 0.1785, 0.0103, 0.1264]], "relaxed_in": "r²SCAN+U (U = 1 eV on Cr)", "starting_structure": "a calculated one from the Alexandria database"}, "values": {"electron_mass_mₑ": 5.2, "electron_masses_by_direction_mₑ": {"along a": 3.1, "along b": 6.6, "along c": 10}, "electron_density_of_states_mass_mₑ": 2.8, "effective_density_of_conduction_states_at_300_K_per_cm3": 1.2e+20, "conduction_bottom_at": "Γ", "distance_to_the_next_conduction_band_of_its_spin_eV": 0.46, "distance_to_the_conduction_bottom_of_the_other_spin_eV": 1.04, "hole_mass_mₑ": "over 50", "hole_masses_by_direction_mₑ": {"along a": 48, "along b": "over 50", "along c": "over 50"}, "hole_density_of_states_mass_mₑ": 21, "effective_density_of_valence_states_at_300_K_per_cm3": 2.3e+21, "valence_top_at": "Γ", "distance_to_the_next_valence_band_of_its_spin_eV": 0.0, "distance_to_the_valence_top_of_the_other_spin_eV": "over 3"}, "ground_state": {"method": "r²SCAN+U", "program": "dft", "energy_above_hull_meV_per_atom": 10, "magnetic_order": "ferromagnetic", "kind_of_order_is_decided_in_this_method": false}, "notes_on_the_results": {"notes": ["Holes, whose edge lies at Γ: 47.9 mₑ along a, 51 along b and 120 along c, with a harmonic mean of 61. Their density-of-states mass, that of one band with both spins which would hold as many carriers as all their valleys do, is 20.6 mₑ. At the edge's own wavevector, the next band of its spin lies 0.08 eV lower. Among the states within 0.1 eV of the edge, that vertical distance falls to zero. The other spin's edge lies about 4.78 eV lower.", "The gap of these bands, 1.79 eV, is well under HSE06's, 3.67, but HSE06 can overstate the gaps of such compounds, so either may be the nearer.", "The remaining notes are on the crystal's structure and ground state.", "The lowest calculated mixture of competing phases rests on the fitted energy of Cr, with which that metal's compounds are usually off by 0.1 eV for each of its atoms, and seldom by over 0.3. Alloys and other metal-rich compounds of Cr are left out in r²SCAN+U, and one of them might lower the mixture.", "The magnetic order is undecided, since the lowest states are too close to rank with confidence.", "The gap depends on the order: in r²SCAN+U and on the same k-points, another state, with opposed spins and no net moment, has a gap that is 0.05 eV wider."], "on_the_method": {"known_error": "We have no test on magnets or on bands as narrow as its electrons' and holes', whose masses depend strongly on the functional and the U, and whose real carriers often hop as small polarons."}}, "run_times": {"this_property": ["r²SCAN+U single point with band energies, 5 runs (18 atoms, 256 k-points, spin-polarised): from 17 s (bands at 38 k-points) to 87 s (bands at 218 k-points) on 16 vCPUs, summing to 3.4 min.", "BoltzTraP2, band interpolation and Boltzmann transport (18 atoms, 4 bands, 278 irreducible k-points): 3 s on 4 vCPUs (AMD EPYC).", "Together these used 54 vCPU-minutes."]}}